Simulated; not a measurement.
{"material": "amorphous Ta₀.₉Ge₀.₁O₂.₄₅ on Si", "family": "amorphous insulators on silicon, germanium and other cubic channels", "design": {"channel": "Si", "host": "Ta", "guest": "Ge", "share": 0.1, "nitrogen": 0}, "what": "one periodic stack of amorphous Ta₀.₉Ge₀.₁O₂.₄₅ and Si(001), with two interfaces", "formula": "Ta28Ge3O92Si88", "method": "A stack is periodic, with two abrupt interfaces on Si(001), and has no native oxide, interlayer, hydrogen or fixed charge. The insulator has just enough extra anions to take the electrons of the faces' cut bonds. The insulator was melted and quenched between the faces by the learned potential PET-MAD, with every mass set to 25 u, under restraints that keep the channel whole, its back bonds free of anions, the anions apart and the film unpolarised. Then r²SCAN relaxed it for up to about eight steps at one k-point, with the channel's inner planes held, and lined up the two sides by the potentials at their atoms. The insulator's edges are medians over 6 cells of the glass alone, which PET-MAD quenched and r²SCAN relaxed. They are from PBE0 with 1/ε∞ of exact exchange, in one snapshot of PET-MAD's zero-point and 300 K vibrations. The channel's edges are HSE06's at r²SCAN's lattice, with the valence edge raised as spin–orbit coupling raises r²SCAN's. The code is our DFT code, but for the channel's lattice and spin–orbit shift and the glass's ε∞, which are VASP's.", "check_against_measurements": {"summary": "This method failed its check, against internal photoemission from one group on 12 channels and photoemission from seven groups on silicon. Between channels, a change in the insulator's conduction edge over the channel's valence edge was 0.68 eV off (root mean square), where 0.5 was allowed and predicting no change gives 0.70. A change of insulator was 0.69 eV off for electrons, against 0.64, and 0.87 for holes, against 0.92. Without silica, both were about twice as far off as predicting no change. Against internal photoemission, the conduction edges of insulators other than silica lay 0.5 eV too low on silicon, on average, and 0.5 eV too high on germanium. Barriers for holes were 0.7 eV too high on average, and Al₂O₃'s and HfO₂'s on silicon 0.9 to 2.3 eV too high. Nine of the alloy channels weren't compared, SiGe among them. The channel's gap, which the barrier for electrons subtracts, is unchecked, as are the density, the permittivity and the bonds.", "properties": {}}, "caveats": ["The potential feels no long-range field, and it sets where the ions near the interface end up, and so the interface's dipole. Melting eight pairs again in r²SCAN moved their mean barriers by up to 0.7 eV, and the standard errors leave that out.", "A stack has a gap if r²SCAN gives it over 0.3 eV at its one k-point. The others are averaged in, and the mean is unsound if they are the majority.", "By our own rule, a cell is partly crystallised if its cations' strongest Bragg peak is over half a perfect crystal's. Glassy ones have 0.15 to 0.4 of it, and some lie between.", "The hybrid's gaps of these glasses can miss those of real films by about 2 eV either way. Silica's is 9.9 eV against a measured 8.9 (Afanas'ev and Stesmans, 2000)."], "against_photoemission": "This very pair wasn't compared. In the check's Ta₂O₅ on Si, the barrier for holes is 0.53 eV above one group's measured value. This design may miss by another amount.", "this_stack": {"electron_barrier_ev": null, "hole_barrier_ev": null, "r2scan_gap_at_one_k_point_ev": 0.078}, "mean_of_all_stacks": {"electron_barrier_ev": null, "hole_barrier_ev": null, "percent_with_a_gap": 10.0}, "partly_crystallised": false, "strongest_bragg_peak_of_the_cations": 0.265, "mean_atom_of_the_channel_faces": {"bonds_to_insulator_anions": 2.062, "bonds_to_insulator_cations": 0.0, "bonds_along_the_face": 0.0, "share_with_under_four_bonds": 0.0}, "largest_force_left_ev_angstrom": 0.715, "quench_ps": 13.8, "structure_from_learned_potential": {"lattice_angstrom": [[10.88, 0.0, 0.0], [0.0, 10.88, 0.0], [0.0, 0.0, 31.666]], "sites_fractional": [["Si", 0.9754, 0.9707, 0.4277], ["Si", 0.2787, 0.2679, 0.4323], ["Si", 0.0181, 0.5096, 0.4314], ["Si", 0.2215, 0.7258, 0.4282], ["Si", 0.4955, 0.9855, 0.4249], ["Si", 0.7402, 0.2517, 0.4224], ["Si", 0.4808, 0.4855, 0.4355], ["Si", 0.7651, 0.7661, 0.4303], ["Si", 0.1271, 0.3669, 0.3891], ["Si", 0.3803, 0.1292, 0.3865], ["Si", 0.1231, 0.8724, 0.3854], ["Si", 0.3745, 0.6232, 0.3888], ["Si", 0.617, 0.3854, 0.3851], ["Si", 0.8737, 0.1209, 0.3856], ["Si", 0.6331, 0.8729, 0.3841], ["Si", 0.8723, 0.618, 0.3889], ["Si", 0.0012, 0.2479, 0.3446], ["Si", 0.2506, 0.0018, 0.3447], ["Si", 0.9958, 0.7456, 0.344], ["Si", 0.2495, 0.497, 0.3451], ["Si", 0.5006, 0.2526, 0.3429], ["Si", 0.7511, 0.0004, 0.3419], ["Si", 0.4991, 0.7476, 0.3446], ["Si", 0.749, 0.5019, 0.3436], ["Si", 0.125, 0.125, 0.3006], ["Si", 0.375, 0.375, 0.3006], ["Si", 0.125, 0.625, 0.3006], ["Si", 0.375, 0.875, 0.3006], ["Si", 0.625, 0.125, 0.3006], ["Si", 0.875, 0.375, 0.3006], ["Si", 0.625, 0.625, 0.3006], ["Si", 0.875, 0.875, 0.3006], ["Si", 0.0, 0.0, 0.2577], ["Si", 0.25, 0.25, 0.2577], ["Si", 0.0, 0.5, 0.2577], ["Si", 0.25, 0.75, 0.2577], ["Si", 0.5, 0.0, 0.2577], ["Si", 0.75, 0.25, 0.2577], ["Si", 0.5, 0.5, 0.2577], ["Si", 0.75, 0.75, 0.2577], ["Si", 0.125, 0.375, 0.2147], ["Si", 0.375, 0.125, 0.2147], ["Si", 0.125, 0.875, 0.2147], ["Si", 0.375, 0.625, 0.2147], ["Si", 0.625, 0.375, 0.2147], ["Si", 0.875, 0.125, 0.2147], ["Si", 0.625, 0.875, 0.2147], ["Si", 0.875, 0.625, 0.2147], ["Si", 0.0, 0.25, 0.1718], ["Si", 0.25, 0.0, 0.1718], ["Si", 0.0, 0.75, 0.1718], ["Si", 0.25, 0.5, 0.1718], ["Si", 0.5, 0.25, 0.1718], ["Si", 0.75, 0.0, 0.1718], ["Si", 0.5, 0.75, 0.1718], ["Si", 0.75, 0.5, 0.1718], ["Si", 0.125, 0.125, 0.1288], ["Si", 0.375, 0.375, 0.1288], ["Si", 0.125, 0.625, 0.1288], ["Si", 0.375, 0.875, 0.1288], ["Si", 0.625, 0.125, 0.1288], ["Si", 0.875, 0.375, 0.1288], ["Si", 0.625, 0.625, 0.1288], ["Si", 0.875, 0.875, 0.1288], ["Si", 0.0003, 0.9984, 0.0848], ["Si", 0.2473, 0.2515, 0.0834], ["Si", 0.0067, 0.495, 0.0859], ["Si", 0.2504, 0.7455, 0.0831], ["Si", 0.4945, 0.0063, 0.0851], ["Si", 0.7463, 0.2483, 0.0846], ["Si", 0.5034, 0.4991, 0.0836], ["Si", 0.7468, 0.7475, 0.0865], ["Si", 0.1322, 0.3833, 0.0378], ["Si", 0.3637, 0.1224, 0.0386], ["Si", 0.1142, 0.8645, 0.0402], ["Si", 0.3861, 0.6263, 0.0383], ["Si", 0.6195, 0.3662, 0.0388], ["Si", 0.8712, 0.1221, 0.0424], ["Si", 0.625, 0.8823, 0.0461], ["Si", 0.868, 0.607, 0.0462], ["Si", 0.9841, 0.2668, 0.0003], ["Si", 0.2593, 0.9654, 0.9969], ["Si", 0.9553, 0.752, 0.0029], ["Si", 0.284, 0.4912, 0.9906], ["Si", 0.4709, 0.2638, 0.9942], ["Si", 0.7865, 0.9726, 0.9927], ["Si", 0.4926, 0.7826, 0.998], ["Si", 0.7727, 0.4683, 0.9986], ["O", 0.6002, 0.0742, 0.572], ["Ta", 0.6212, 0.6403, 0.5236], ["O", 0.5846, 0.7784, 0.8596], ["O", 0.7042, 0.1389, 0.749], ["O", 0.9369, 0.7861, 0.8287], ["O", 0.9792, 0.4857, 0.7702], ["O", 0.1954, 0.3106, 0.5535], ["O", 0.1186, 0.619, 0.4334], ["O", 0.3415, 0.3524, 0.6814], ["O", 0.9439, 0.2119, 0.5226], ["O", 0.1136, 0.0976, 0.5553], ["O", 0.0569, 0.8947, 0.8941], ["O", 0.1607, 0.1044, 0.8834], ["Ta", 0.0218, 0.0598, 0.9238], ["O", 0.8778, 0.2831, 0.6804], ["Ta", 0.5525, 0.1269, 0.7152], ["O", 0.6604, 0.1681, 0.6602], ["O", 0.6965, 0.7251, 0.4721], ["Ta", 0.2515, 0.5743, 0.8845], ["O", 0.4138, 0.7305, 0.7895], ["O", 0.2555, 0.5637, 0.9462], ["O", 0.4416, 0.1189, 0.6683], ["O", 0.7428, 0.9327, 0.798], ["O", 0.6749, 0.9841, 0.9588], ["Ta", 0.9621, 0.7406, 0.8943], ["Ta", 0.1917, 0.2779, 0.6873], ["Ta", 0.4419, 0.4533, 0.7203], ["O", 0.8756, 0.0432, 0.695], ["O", 0.2267, 0.3984, 0.889], ["O", 0.7337, 0.5285, 0.9536], ["O", 0.7416, 0.0299, 0.5127], ["Ta", 0.6106, 0.8955, 0.9115], ["Ta", 0.7505, 0.7933, 0.8322], ["O", 0.0575, 0.2817, 0.837], ["O", 0.7642, 0.5297, 0.5192], ["Ta", 0.858, 0.3893, 0.5115], ["O", 0.9518, 0.4044, 0.5643], ["O", 0.8258, 0.8298, 0.0019], ["O", 0.5153, 0.4935, 0.7774], ["O", 0.2682, 0.7621, 0.8839], ["Ta", 0.5147, 0.6412, 0.8182], ["O", 0.1082, 0.7087, 0.7682], ["Ta", 0.6428, 0.3605, 0.7983], ["O", 0.7792, 0.8625, 0.892], ["Ta", 0.2841, 0.17, 0.5349], ["O", 0.4371, 0.0484, 0.7534], ["O", 0.7053, 0.2878, 0.5236], ["O", 0.9042, 0.1788, 0.6067], ["Ta", 0.7707, 0.9806, 0.7378], ["O", 0.5212, 0.5272, 0.678], ["Ta", 0.9089, 0.3519, 0.7336], ["O", 0.3755, 0.2001, 0.8836], ["Ta", 0.7619, 0.476, 0.8956], ["O", 0.2136, 0.1489, 0.7244], ["O", 0.816, 0.645, 0.8758], ["Ta", 0.7517, 0.9433, 0.5666], ["O", 0.416, 0.5726, 0.8646], ["O", 0.1689, 0.9385, 0.7573], ["O", 0.2026, 0.9879, 0.9489], ["O", 0.8245, 0.3333, 0.4531], ["Ge", 0.8236, 0.1353, 0.6527], ["O", 0.094, 0.3948, 0.7134], ["O", 0.273, 0.2193, 0.8026], ["O", 0.5137, 0.9947, 0.4774], ["O", 0.0365, 0.0158, 0.4718], ["Ta", 0.6141, 0.1517, 0.509], ["O", 0.376, 0.3753, 0.9801], ["Ta", 0.1427, 0.5437, 0.7694], ["O", 0.1248, 0.2543, 0.634], ["O", 0.533, 0.5397, 0.4792], ["O", 0.2873, 0.977, 0.83], ["O", 0.9215, 0.9336, 0.5501], ["O", 0.2908, 0.5297, 0.7354], ["Ta", 0.5126, 0.17, 0.6153], ["O", 0.6569, 0.3327, 0.9018], ["O", 0.9033, 0.4056, 0.8926], ["O", 0.9874, 0.4707, 0.4796], ["O", 0.776, 0.9868, 0.6223], ["Ta", 0.2248, 0.2513, 0.8596], ["O", 0.377, 0.3781, 0.443], ["O", 0.2469, 0.7643, 0.4776], ["O", 0.5399, 0.2561, 0.8292], ["O", 0.9056, 0.8519, 0.7409], ["O", 0.9767, 0.717, 0.9532], ["Ge", 0.6307, 0.4785, 0.6212], ["O", 0.6289, 0.952, 0.7089], ["O", 0.046, 0.2033, 0.9584], ["O", 0.0765, 0.6273, 0.8805], ["O", 0.2362, 0.2005, 0.4752], ["O", 0.5567, 0.7686, 0.9512], ["Ta", 0.9282, 0.1794, 0.8264], ["O", 0.6808, 0.6849, 0.7942], ["Ta", 0.2808, 0.0604, 0.7757], ["O", 0.4771, 0.7579, 0.5219], ["O", 0.208, 0.5268, 0.8216], ["O", 0.4498, 0.2089, 0.5171], ["O", 0.5224, 0.2929, 0.7356], ["O", 0.638, 0.1702, 0.4483], ["Ta", 0.0386, 0.2614, 0.5795], ["O", 0.519, 0.1987, 0.9516], ["O", 0.3033, 0.9877, 0.5254], ["O", 0.5352, 0.3341, 0.6083], ["Ta", 0.5484, 0.2043, 0.8904], ["O", 0.7809, 0.2654, 0.8215], ["O", 0.9847, 0.0211, 0.8058], ["Ta", 0.3797, 0.8681, 0.494], ["O", 0.8741, 0.8663, 0.4395], ["O", 0.5712, 0.5622, 0.5731], ["Ge", 0.9883, 0.0539, 0.5224], ["O", 0.9488, 0.2169, 0.7638], ["O", 0.6221, 0.0544, 0.8804], ["Ta", 0.0251, 0.8634, 0.7806], ["O", 0.6677, 0.4828, 0.8387], ["O", 0.3709, 0.8683, 0.9892], ["O", 0.359, 0.1469, 0.5903], ["O", 0.9108, 0.1159, 0.8835], ["O", 0.6971, 0.7842, 0.5576], ["O", 0.3884, 0.877, 0.4312], ["O", 0.4303, 0.9422, 0.9053], ["Ta", 0.2696, 0.9299, 0.8885], ["O", 0.8782, 0.3657, 0.9865], ["O", 0.7491, 0.397, 0.7496], ["O", 0.9094, 0.9981, 0.9618]]}, "structure_after_r2scan": {"lattice_angstrom": [[10.88, 0.0, 0.0], [0.0, 10.88, 0.0], [0.0, 0.0, 31.666]], "sites_fractional": [["Si", 0.9793, 0.9762, 0.4269], ["Si", 0.2857, 0.2752, 0.4335], ["Si", 0.0236, 0.516, 0.4324], ["Si", 0.2245, 0.732, 0.4297], ["Si", 0.4989, 0.9912, 0.4256], ["Si", 0.7462, 0.2597, 0.4233], ["Si", 0.4857, 0.4912, 0.4344], ["Si", 0.7717, 0.7733, 0.4295], ["Si", 0.1308, 0.3714, 0.3907], ["Si", 0.383, 0.1345, 0.3874], ["Si", 0.1269, 0.8762, 0.3858], ["Si", 0.3761, 0.6287, 0.3898], ["Si", 0.6211, 0.3892, 0.3853], ["Si", 0.876, 0.1264, 0.3862], ["Si", 0.6353, 0.8777, 0.3847], ["Si", 0.8764, 0.6216, 0.3897], ["Si", 0.0047, 0.2518, 0.345], ["Si", 0.2539, 0.0051, 0.3448], ["Si", 0.999, 0.7485, 0.3442], ["Si", 0.2523, 0.5001, 0.3455], ["Si", 0.5037, 0.2556, 0.343], ["Si", 0.7542, 0.0038, 0.3421], ["Si", 0.5013, 0.7506, 0.3448], ["Si", 0.7527, 0.5055, 0.3436], ["Si", 0.125, 0.125, 0.3006], ["Si", 0.375, 0.375, 0.3006], ["Si", 0.125, 0.625, 0.3006], ["Si", 0.375, 0.875, 0.3006], ["Si", 0.625, 0.125, 0.3006], ["Si", 0.875, 0.375, 0.3006], ["Si", 0.625, 0.625, 0.3006], ["Si", 0.875, 0.875, 0.3006], ["Si", 0.0, 0.0, 0.2577], ["Si", 0.25, 0.25, 0.2577], ["Si", 0.0, 0.5, 0.2577], ["Si", 0.25, 0.75, 0.2577], ["Si", 0.5, 0.0, 0.2577], ["Si", 0.75, 0.25, 0.2577], ["Si", 0.5, 0.5, 0.2577], ["Si", 0.75, 0.75, 0.2577], ["Si", 0.125, 0.375, 0.2147], ["Si", 0.375, 0.125, 0.2147], ["Si", 0.125, 0.875, 0.2147], ["Si", 0.375, 0.625, 0.2147], ["Si", 0.625, 0.375, 0.2147], ["Si", 0.875, 0.125, 0.2147], ["Si", 0.625, 0.875, 0.2147], ["Si", 0.875, 0.625, 0.2147], ["Si", 0.0, 0.25, 0.1718], ["Si", 0.25, 0.0, 0.1718], ["Si", 0.0, 0.75, 0.1718], ["Si", 0.25, 0.5, 0.1718], ["Si", 0.5, 0.25, 0.1718], ["Si", 0.75, 0.0, 0.1718], ["Si", 0.5, 0.75, 0.1718], ["Si", 0.75, 0.5, 0.1718], ["Si", 0.125, 0.125, 0.1288], ["Si", 0.375, 0.375, 0.1288], ["Si", 0.125, 0.625, 0.1288], ["Si", 0.375, 0.875, 0.1288], ["Si", 0.625, 0.125, 0.1288], ["Si", 0.875, 0.375, 0.1288], ["Si", 0.625, 0.625, 0.1288], ["Si", 0.875, 0.875, 0.1288], ["Si", 0.0001, 0.9996, 0.0853], ["Si", 0.2486, 0.2509, 0.0843], ["Si", 0.0061, 0.4963, 0.0863], ["Si", 0.2501, 0.7474, 0.0846], ["Si", 0.4951, 0.0092, 0.0853], ["Si", 0.7457, 0.2499, 0.0847], ["Si", 0.5062, 0.497, 0.0851], ["Si", 0.7536, 0.7428, 0.0875], ["Si", 0.133, 0.3837, 0.0399], ["Si", 0.3662, 0.1249, 0.0387], ["Si", 0.1171, 0.868, 0.0414], ["Si", 0.3861, 0.6254, 0.0429], ["Si", 0.6215, 0.369, 0.0387], ["Si", 0.8737, 0.1259, 0.043], ["Si", 0.6103, 0.8601, 0.052], ["Si", 0.8707, 0.6082, 0.045], ["Si", 0.9861, 0.2712, 0.0027], ["Si", 0.2615, 0.9691, 0.9992], ["Si", 0.9571, 0.7619, 0.0052], ["Si", 0.2856, 0.4902, 0.9977], ["Si", 0.473, 0.2665, 0.9957], ["Si", 0.8103, 0.9889, 0.9898], ["Si", 0.4854, 0.7769, 0.0003], ["Si", 0.7739, 0.4704, 0.9985], ["O", 0.6113, 0.078, 0.5765], ["Ta", 0.6282, 0.6495, 0.5206], ["O", 0.581, 0.7735, 0.8656], ["O", 0.7238, 0.1562, 0.7576], ["O", 0.9341, 0.8076, 0.8346], ["O", 0.0513, 0.4931, 0.7681], ["O", 0.2057, 0.3146, 0.5571], ["O", 0.1223, 0.6259, 0.4373], ["O", 0.3626, 0.3615, 0.6807], ["O", 0.9506, 0.2155, 0.5246], ["O", 0.1212, 0.1014, 0.555], ["O", 0.0768, 0.9011, 0.8927], ["O", 0.1882, 0.1278, 0.8871], ["Ta", 0.0437, 0.0726, 0.9226], ["O", 0.8765, 0.2868, 0.6862], ["Ta", 0.5746, 0.1283, 0.7179], ["O", 0.6733, 0.1687, 0.6637], ["O", 0.7068, 0.7342, 0.473], ["Ta", 0.2637, 0.576, 0.8962], ["O", 0.3771, 0.6664, 0.8049], ["O", 0.262, 0.5808, 0.9563], ["O", 0.4562, 0.1277, 0.6731], ["O", 0.7326, 0.9273, 0.8018], ["O", 0.678, 0.9805, 0.9666], ["Ta", 0.9722, 0.7485, 0.8948], ["Ta", 0.2154, 0.2729, 0.6834], ["Ta", 0.4537, 0.4555, 0.7229], ["O", 0.8926, 0.0522, 0.6997], ["O", 0.2123, 0.407, 0.9076], ["O", 0.7381, 0.5294, 0.9527], ["O", 0.748, 0.0347, 0.516], ["Ta", 0.6128, 0.8966, 0.9167], ["Ta", 0.7453, 0.7918, 0.8363], ["O", 0.0695, 0.2923, 0.8405], ["O", 0.7727, 0.537, 0.5212], ["Ta", 0.8664, 0.3966, 0.5128], ["O", 0.9595, 0.4054, 0.5663], ["O", 0.835, 0.8521, 0.0093], ["O", 0.5212, 0.4847, 0.7828], ["O", 0.2872, 0.7627, 0.8907], ["Ta", 0.5177, 0.6183, 0.8295], ["O", 0.1308, 0.7262, 0.7894], ["Ta", 0.6565, 0.3577, 0.7951], ["O", 0.7767, 0.8578, 0.8967], ["Ta", 0.2947, 0.1755, 0.5365], ["O", 0.4553, 0.0605, 0.7572], ["O", 0.7146, 0.2927, 0.527], ["O", 0.9154, 0.1888, 0.6118], ["Ta", 0.8016, 1.0, 0.7479], ["O", 0.5394, 0.5491, 0.6897], ["Ta", 0.9393, 0.3701, 0.7322], ["O", 0.3975, 0.2588, 0.8822], ["Ta", 0.7743, 0.4757, 0.8955], ["O", 0.2358, 0.1579, 0.7264], ["O", 0.8298, 0.6442, 0.8749], ["Ta", 0.7609, 0.9474, 0.5695], ["O", 0.4331, 0.5603, 0.8806], ["O", 0.1703, 0.9621, 0.7657], ["O", 0.2089, 0.9931, 0.9507], ["O", 0.8277, 0.3403, 0.4552], ["Ge", 0.8352, 0.1357, 0.6558], ["O", 0.1022, 0.384, 0.7007], ["O", 0.2853, 0.2267, 0.8072], ["O", 0.518, 0.0037, 0.4781], ["O", 0.043, 0.0236, 0.4709], ["Ta", 0.6237, 0.1585, 0.5102], ["O", 0.3778, 0.3789, 0.983], ["Ta", 0.1956, 0.5662, 0.7856], ["O", 0.1454, 0.2316, 0.6326], ["O", 0.5432, 0.5475, 0.4778], ["O", 0.3037, 0.98, 0.8332], ["O", 0.9307, 0.942, 0.5522], ["O", 0.3009, 0.5303, 0.7403], ["Ta", 0.5221, 0.175, 0.6177], ["O", 0.6802, 0.3247, 0.9049], ["O", 0.9196, 0.4131, 0.8978], ["O", 0.9951, 0.4752, 0.481], ["O", 0.7924, 0.9901, 0.6256], ["Ta", 0.2354, 0.29, 0.8645], ["O", 0.384, 0.3843, 0.4456], ["O", 0.2505, 0.7742, 0.4791], ["O", 0.5748, 0.2437, 0.8294], ["O", 0.9192, 0.8511, 0.746], ["O", 0.9738, 0.7335, 0.9544], ["Ge", 0.6444, 0.4841, 0.6128], ["O", 0.6571, 0.9681, 0.7174], ["O", 0.0482, 0.206, 0.9611], ["O", 0.0922, 0.6373, 0.8829], ["O", 0.2483, 0.2093, 0.478], ["O", 0.5564, 0.7667, 0.9553], ["Ta", 0.9384, 0.1986, 0.8258], ["O", 0.6667, 0.6839, 0.7999], ["Ta", 0.2969, 0.0784, 0.7791], ["O", 0.4859, 0.7647, 0.5216], ["O", 0.2392, 0.4784, 0.8355], ["O", 0.4612, 0.216, 0.522], ["O", 0.5523, 0.3014, 0.7386], ["O", 0.6447, 0.1811, 0.451], ["Ta", 0.0478, 0.2613, 0.5799], ["O", 0.5211, 0.2025, 0.9527], ["O", 0.3149, 0.995, 0.5288], ["O", 0.5507, 0.3384, 0.6096], ["Ta", 0.563, 0.2099, 0.892], ["O", 0.8041, 0.2984, 0.8271], ["O", 0.9506, 0.0342, 0.7987], ["Ta", 0.3847, 0.8756, 0.495], ["O", 0.8788, 0.8736, 0.4411], ["O", 0.573, 0.5641, 0.5701], ["Ge", 0.9953, 0.0578, 0.5216], ["O", 0.9778, 0.2418, 0.7656], ["O", 0.6318, 0.0534, 0.8868], ["Ta", 0.0341, 0.8728, 0.7866], ["O", 0.6587, 0.4809, 0.8422], ["O", 0.3703, 0.8688, 0.992], ["O", 0.3682, 0.1544, 0.5943], ["O", 0.9336, 0.1212, 0.8811], ["O", 0.7054, 0.7896, 0.5596], ["O", 0.3922, 0.8836, 0.4327], ["O", 0.4368, 0.9541, 0.9107], ["Ta", 0.28, 0.9325, 0.8901], ["O", 0.8788, 0.3666, 0.988], ["O", 0.7863, 0.4207, 0.7568], ["O", 0.9228, 0.9962, 0.9561]]}, "definitions": "The barrier for holes is the channel's valence edge less the insulator's, and that for electrons is the insulator's conduction edge less the channel's. By our own rule, the glass's valence edge passes over one filled level for every 20 anions, which in oxides usually puts it 0.2 to 0.7 eV under the highest, and with nitrogen can put it further. Its conduction edge passes over up to as many empty levels that are spread over fewer than ten atoms.", "notes_on_the_results": {"why_null": "Most of this design's stacks have no gap, so charge can cross their interfaces and pin the line-up. The mean barriers are left null, as are those of each stack with no gap."}, "run_times": ["r²SCAN and HSE06 on the channel's crystal in our DFT code (8 atoms): 26 s on 16 vCPUs (Intel Xeon).", "melt, quench and vibrations of the glass with PET-MAD, 6 runs (100 atoms): 2,168 to 2,248 s each on 4 vCPUs (AMD EPYC).", "r²SCAN relaxation of the glass in our DFT code, 6 runs (100 atoms): 132 to 803 s each on 16 vCPUs (AMD EPYC, Intel Xeon).", "levels of the glass in our DFT code, once with HSE06 and twice with dielectric-dependent PBE0, 6 runs (100 atoms): 270 to 568 s each on 16 vCPUs (AMD EPYC, Intel Xeon).", "melt and quench of the insulator on the channel with PET-MAD, 10 runs (211 atoms): 641 to 1,062 s each on 16 vCPUs (AMD EPYC, Intel Xeon).", "r²SCAN relaxation of the stack in our DFT code, 10 runs (211 atoms): 128 to 222 s each on 16 vCPUs (AMD EPYC, Intel Xeon)."]}